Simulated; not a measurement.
{"formula": "Na2Li2PdO4", "space_group": "C2/m", "property": "band gap", "method": {"name": "HSE06, without phonons or spin–orbit coupling, but for the values that name the coupling", "program": "dft", "known_error": "We have no test on such crystals, and in our tests on nine compounds of Pd, Pt or Ir without moments, none an oxide, fluoride or chloride, HSE06 missed the measured gap by 0.3 eV on average, either way."}, "notes": ["If this gap lies between the filled and the empty d levels of Pd, excitations within that shell can absorb light far below it.", "HSE06's band edges were sought on its k-mesh, at points where the ground state's bands lie at or near their edges, and where its own levels pointed to a narrower gap. So a place that symmetry doesn't fix is usually taken from those bands, and is only rough.", "Coordinates of k are in the reciprocal axes of the conventional cell."], "structure": {"cell": {"a": 11.508, "b": 3.123, "c": 5.874, "beta": 116.83}, "sites": [["Na", "4i", 0.1502, 0, 0.5325], ["Li", "4i", 0.3234, 0, 0.0189], ["Pd", "2a", 0, 0, 0], ["O", "4i", 0.2011, 0, 0.1698], ["O", "4i", 0.4977, 0, 0.7723]], "relaxed_in": "r²SCAN", "starting_structure": "a calculated one from the Alexandria database"}, "values": {"band_gap_eV": 2.61, "gap_type": "indirect", "valence_top_at": "zone-boundary point k = (1, 0, 0)", "conduction_bottom_at": "near k = (0.58, 0.31, −0.5)", "least_direct_gap_eV": 2.76, "least_direct_gap_at": "zone-boundary point k = (1, 0, 0)", "band_gap_with_spin_orbit_eV": 2.61}, "ground_state": {"method": "r²SCAN", "program": "dft", "energy_above_hull_meV_per_atom": 61, "band_gap_eV": 1.27, "magnetic_order": "none"}, "notes_on_the_results": {"notes": ["Spin–orbit coupling doesn't change the gap in r²SCAN on this structure, and so is taken not to change HSE06's."]}, "run_times": {"this_property": ["HSE06 single point with band energies (9 atoms, 225 k-points, bands at 8 k-points): 38 s on 16 vCPUs (Intel Xeon).", "r²SCAN+SOC single point with band energies (9 atoms, 96 k-points, with a search for the band edges over many further k-points): 5 s on 16 vCPUs (AMD EPYC).", "Together these used 11 vCPU-minutes.", "Of these, the runs added for a study of the band edges with spin–orbit coupling (methods run: r²SCAN+SOC) used 80 vCPU-seconds.", "A calculation may also rest on runs that weren't added for it."]}}